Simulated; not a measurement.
{"formula": "BiNbO4", "space_group": "P-1", "property": "point defect", "of": {"defect": "Er on Bi's site", "site": ["Bi", "2i", 0.2169, 0.1667, 0.1264]}, "method": {"name": "r²SCAN supercell at one k-point, searched from several starting structures in PBEsol, corrected for its size, and set against HSE06's band edges, with the 4f electrons of Er held in the core, as many as Er³⁺ has", "program": "VASP 6.6.1, with our DFT code for the band edges and the permittivity, and pydefect 0.10.1 for the correction", "known_error": "This sort of defect wasn't checked systematically, but donors' levels deeper than 0.1 eV were 0.4 eV from measured ones on average, and anion vacancies' 0.6 eV; any level at which the 4f shell of Er gains or loses an electron is missing, and so is any charge that needs one; formation energies were 0.5 eV off for Schottky and Frenkel pairs, nearly all in halides, and a like calculation of neutral oxygen vacancies was 0.8 eV off."}, "notes": ["The band edges are HSE06's, by our DFT code, 3.8 eV apart. Aligned by the mean electrostatic potential, HSE06's valence-band top lies 0.48 eV below r²SCAN's, and its conduction-band bottom 0.33 eV above r²SCAN's, whose gap is 3.03 eV with the supercell's settings. These values leave out spin–orbit coupling, which narrows the ground state's gap by 0.11 eV. Unless it is said below, a deep level stays put while those edges move, so its depth changes by that edge's shift.", "The 4f electrons of Er are held in the core, so any band edge, level or trapping that they would bring is left out.", "An electron that might trap itself beside it wasn't sought. This Er has no valence electron left to give once the defect's charge is 0, so at +2 the further holes are on the host's atoms. Only the nearest neighbours are listed, so longer bonds may be left out.", "The remaining notes are on the crystal's structure and ground state.", "A real form can lie above another if it is made at high pressure or temperature. DFT can also misrank two forms, as r²SCAN puts rutile above anatase, and hcp Co above bcc.", "With spin–orbit coupling a gap in r²SCAN is usually too narrow, so it needn't be nearer the real one than the gap without."], "caution": "Some of these results are doubtful; see the notes after them.", "structure": {"cell": {"a": 5.543, "b": 7.651, "c": 7.973, "alpha": 77.79, "beta": 89.74, "gamma": 92.86}, "sites": [["Bi", "2i", 0.2169, 0.1667, 0.1264], ["Bi", "2i", 0.2651, 0.1219, 0.6282], ["Nb", "2i", 0.255, 0.6747, 0.1779], ["Nb", "2i", 0.2768, 0.6554, 0.6783], ["O", "2i", 0.0386, 0.8442, 0.6472], ["O", "2i", 0.0626, 0.4534, 0.7177], ["O", "2i", 0.0586, 0.894, 0.1765], ["O", "2i", 0.2011, 0.6704, 0.9515], ["O", "2i", 0.3434, 0.6808, 0.4472], ["O", "2i", 0.4209, 0.448, 0.2286], ["O", "2i", 0.4599, 0.1701, 0.8612], ["O", "2i", 0.4943, 0.104, 0.3219]], "relaxed_in": "r²SCAN", "starting_structure": "a measured one from the Crystallography Open Database"}, "values": {"stable_charges": null, "transition_levels": null, "formation_energy_with_fermi_level_at_valence_band_top_eV": null, "formation_energy_with_fermi_level_in_mid_gap_eV": null}, "ground_state": {"method": "r²SCAN", "program": "our DFT code", "energy_above_hull_meV_per_atom": 8, "magnetic_order": "none"}, "notes_on_the_results": {"notes": ["Charges from +2 to −2 were calculated, in a supercell of 72 atoms whose images lie 9.7 Å apart. There, at one mean-value k-point, away from Γ, VASP relaxed 17 defect structures with PBEsol, and then, with r²SCAN, the best at each charge that the defect held. A relaxation stops, often at its first step in the second functional, once it is predicted to gain under 4 meV more in the first or 8 meV in the second, and that gain is counted. One that runs out of steps may have up to 50 meV left. The size correction (after Kumagai and Oba) uses a static permittivity of 23 to 68 by axis. Of two sites it is on the one that is lowest at a charge of 0, by 0.01 eV in PBEsol. Its other charges were started only there, and on another site its levels may differ.", "The defect's levels aren't settled, since the search for a trapped hole found only one that has at most a quarter of its orbital on any one atom, and whose depth this method can't give.", "What follows is what came out all the same, and none of it is settled. As the Fermi level rises through the gap, the defect's charge goes from +2 to 0. (+2/0) isn't settled: at a charge of +1, its electron might trap itself in so polar a crystal, and no distortion that would trap it was calculated. Whatever that state's energy, the charges +2 and 0 cross 0.67 eV above the valence-band top and 3.17 eV below the conduction-band bottom. The charge of 0 may not be stable at all, since the state at a charge of +1 may lie lower.", "At a charge of 0, it has 6 O at 2.18 to 2.44 Å, where Bi had 4 O at 2.18 to 2.50 Å. At a charge of +2, it has 6 O at 2.20 to 2.40 Å, where Bi had 4 O at 2.18 to 2.50 Å.", "Formation energy, not settled: 0.69 eV with the Fermi level in mid-gap (−0.66 eV at the valence-band top and 0.69 eV at the conduction-band bottom), under the conditions of growth that favour the defect most, with chemical potentials, counted from the elements at 0 K, of −8.86 eV for Er and −1.65 eV for Bi, in equilibrium with solid ErNbO₄ from the Materials Project. Where the energy is below zero, the defect would form until it had moved the Fermi level.", "These further numbers aren't settled. At a charge of +1 the search for a trapped hole found one that is bound by 0.29 eV, but only 21% of it lies on its leading atom. The distortion that traps the hole costs 0.70 eV, so that its light would peak at 2.86 eV. With a calculated band mass of 1.1 free-electron masses, a hydrogen-like model would bind the electron at a charge of +1 by roughly 0.036 eV.", "The remaining notes are on the crystal's structure and ground state.", "The crystal lies 8 meV per atom above another structure of this formula, a measured one (COD 1532718) in space group Pnna.", "Without spin–orbit coupling, a wide gap in r²SCAN of an oxide of Bi is typically within about 10% of the measured edge of absorption."]}, "run_times": {"this_property": ["Our DFT code, r²SCAN single point (24 atoms, 30 k-points): 16 s on 4 vCPUs (AMD EPYC).", "Our DFT code, HSE06 single point with band energies (24 atoms, 18 k-points, bands at 1 k-point): 85 s on 16 vCPUs (AMD EPYC).", "Our DFT code, r²SCAN single point with band energies (24 atoms, 64 k-points, bands at 4 k-points): 11 s on 16 vCPUs (AMD EPYC).", "Our DFT code, r²SCAN DFPT Γ-point phonons, permittivity and Born charges with their ground state (24 atoms, 30 k-points, further k-points of its own for the field's response): 92 s on 16 vCPUs (AMD EPYC).", "pydefect, finite-size charge corrections, 20 runs: 2 to 4 s each on 4 vCPUs, summing to 59 s.", "Its runs, timed or not, include those on the perfect crystal, and any on an element, but not those behind its hull of competing phases."]}}